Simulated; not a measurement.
{"formula": "RuZn2Ga", "space_group": "P2_1/m", "property": "relaxed structure and formation energy", "method": {"name": "r²SCAN", "program": "dft", "known_error": "On alloys and other crystals with few anions or none in our tests, it missed measured formation enthalpies by 0.05 eV per atom and volumes by 1.5% on average. Its competing phases and elements may have used any of our builds. Put on one zero, their energies agreed within 0.13 meV per atom in nine of ten, but about one magnetic run in fifty ended in another state."}, "notes": ["A learned potential took the relaxation's first steps, and DFT finished it. No distortion of lower symmetry was looked for, except any that an order of spins or orbitals brings, so the crystal may be unstable against one.", "The hull is built from a list of measured and predicted phases of these elements, in the same method. Most of those were relaxed by a learned potential and then loosely by DFT, which in a few left the potential's cell as it was.", "In our tests the cohesive energies of 22 transition metals missed by 0.4 eV per atom on average, and a compound carries its elements' errors in proportion.", "The states at the Fermi level are averaged over about 0.1 eV.", "A label such as Zn1 counts that element's sites, in the structure's order.", "The formation energy is relative to hcp Ru, hcp Zn and α-Ga.", "Our list of phases has no other structure of this formula, so none was compared."], "structure": {"cell": {"a": 4.993, "b": 4.204, "c": 5.286, "beta": 95.07}, "sites": [["Ru", "2e", 0.1703, 0.25, 0.1865], ["Zn", "2e", 0.1155, 0.25, 0.6791], ["Zn", "2e", 0.6327, 0.25, 0.5135], ["Ga", "2e", 0.6639, 0.25, 0.0223]], "relaxed_in": "r²SCAN", "before_relaxation": {"source": "a calculated one from the Alexandria database", "space_group": "P2_1/m", "cell": {"a": 5.111, "b": 4.225, "c": 5.352, "beta": 96.51}, "sites": [["Ru", "2e", 0.1755, 0.25, 0.1802], ["Zn", "2e", 0.112, 0.25, 0.6716], ["Zn", "2e", 0.6266, 0.25, 0.5239], ["Ga", "2e", 0.6654, 0.25, 0.0307]]}}, "values": {"formation_energy_eV_per_atom": -0.222, "energy_above_hull_meV_per_atom": 48, "cohesive_energy_eV_per_atom": 3.24, "band_gap_eV": 0.0, "states_at_fermi_level_per_eV_per_atom": 0.26, "unenhanced_sommerfeld_coefficient_mJ_per_K2_per_mol_of_atoms": 0.6, "density_g_per_cm3": 9.06, "volume_Å3_per_atom": 13.81, "magnetic_order": "none", "dimensions_of_bonding": 3, "is_polar": false, "nearest_neighbours_Å": {"Zn–Zn": 2.48, "Ru–Ga": 2.55}, "neighbours": {"Ru": "4 Ga (2 at 2.55, 1 at 2.60 and 1 at 2.68 Å) and 7 Zn (1 at 2.64, 3 at 2.67 and 3 at 2.76 Å)", "Zn1": "6 Zn at 2.49 to 2.99 Å, 4 Ru (1 at 2.64 and 3 at 2.67 Å) and 4 Ga (2 at 2.80, 1 at 3.02 and 1 at 3.15 Å)", "Zn2": "6 Zn at 2.48 to 2.80 Å, 2 Ga at 2.61 and 2.68 Å and 3 Ru at 2.76 Å", "Ga": "4 Ru (2 at 2.55, 1 at 2.60 and 1 at 2.68 Å), 6 Zn at 2.61 to 3.15 Å and 2 Ga at 2.66 Å [distorted anticuboctahedron]"}, "shortest_distances_of_other_pairs_Å": {"Ru–Ru": 3.26}, "lowest_mixture_of_other_formulas": [{"formula": "RuGa2", "space_group": "Fddd", "share_of_atoms": 0.375, "formation_energy_eV_per_atom": -0.439, "structure_is_from": "the Materials Project"}, {"formula": "RuZn3", "space_group": "I4/mmm", "share_of_atoms": 0.333, "formation_energy_eV_per_atom": -0.175, "structure_is_from": "the Materials Project"}, {"formula": "RuZn6", "space_group": "Fm-3m", "share_of_atoms": 0.292, "formation_energy_eV_per_atom": -0.162, "structure_is_from": "OQMD"}], "energy_above_that_mixture_meV_per_atom": 48}, "notes_on_the_results": {"notes": ["No lower state came from starting with parallel spins."]}, "run_times": {"relaxation_and_ground_state": ["The learned potential PET-MAD, first guess at the structure, which DFT may not use (8 atoms): 12 s on 4 vCPUs (AMD EPYC).", "r²SCAN single point, 4 runs (8 atoms): from 9 s (280 k-points, light settings) to 15 s (280 k-points, spin-polarised, light settings) on 4 vCPUs (AMD EPYC), summing to 48 s.", "r²SCAN single point (8 atoms, 784 k-points): 7 s on 16 vCPUs (AMD EPYC).", "r²SCAN relaxation (8 atoms, 336 k-points, 6 steps): 12 s on 16 vCPUs (AMD EPYC).", "r²SCAN single point with band energies (8 atoms, 420 k-points, bands at 542 k-points): 14 s on 16 vCPUs (AMD EPYC).", "Together these used 13 vCPU-minutes."]}}